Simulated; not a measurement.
{"property": "binding of a point defect to a dislocation", "host": "GaSb", "host_structure": "zinc-blende", "dislocation": "90° Shockley partial", "burgers_vector": "1/6⟨112⟩, 2.50 Å long", "line": "⟨110⟩", "glide_plane": "{111}", "core": "Ga core", "form": "glide set, with the double-period reconstruction", "defect": "Se in place of Sb", "series": ["Substitutes for Sb, and its vacancy, at the 90° Shockley partial (Ga core; double period) in GaSb, by defect", "Se in place of Sb at the dislocations of GaSb, by dislocation"], "definition": "The defect's energy in the perfect crystal less that at its best place found at the core, each over the same cell without it, so that a positive value means attraction. The defect is defined by the atoms added and removed, and may take any shape. The main value has the Fermi level at the middle of each method's own gap, and on each side the charge that HSE06 makes stable there, among those found. The cores' own bands keep their filling.", "cell": "A periodic cell of 576 atoms, 17.3 Å long along the line, has two straight dislocations of opposite sign, joined by a ribbon of intrinsic stacking fault. Each lies 21 Å from the nearest other, and the cell was strained to cancel its mean stress, except along the line. The two cores are chemically unlike, and can carry opposite charges, which shifts each one's electrostatic potential. One dislocation takes the defect.", "method": "Plane-wave PAW DFT in our DFT code, at 0 K, with no vibrations or spin–orbit coupling. Every run has a cutoff of 330 eV (the middle of its fade, and below the program's default for many elements), with our DFT code's larger frozen core for Sb, and Gaussian smearing of 0.01 eV. r²SCAN relaxed the structures, at its own lattice. The values in HSE06 and a dielectric-dependent r²SCAN hybrid (6.4% exact exchange, which is 1/ε∞ in r²SCAN) are single points on those. Each supercell's energy follows our DFT code's search for lower electronic states, magnetic ones included. The reference is a perfect supercell of 576 atoms with the same length along the line. Forces are under 0.02 eV/Å, at the k-point (¼, ¼, ¼). Charged cells have Kumagai and Oba's correction, with r²SCAN's static permittivity (a mean of 16.8), and the two cells are aligned by the potential at the atoms farthest from the cores. A charge counts only where our own test finds its carriers bound to the defect, and not spread through the cell or along a core. A carrier that only a hybrid's own relaxation would trap is missed.", "search": "At the core the learned potential PET-MAD made 64 relaxations, from unlike sites and from random leaps. At each charge of the main search another learned potential relaxed 44 starts. DFT relaxed 13 structures: the lowest of those and some sites picked for their strain or bonding, and at other charges its own lowest and some with a bond opened. The perfect crystal was searched likewise, with 3 in DFT.", "known_errors": "This kind of calculation missed its small check against measurements. In Si, r²SCAN binds neutral O 44% and neutral B 90% more strongly than measured, and neutral Au 53% more weakly, though measurements average over sites. A weaker check of sites, mostly against images of nitride alloys, passed with 9 of 10: in eight cases in GaN, AlN and diamond (four from one experiment) r²SCAN puts the solute on the observed side of the core, as its size alone would, and in GaN it picks the dislocation that gathers more Al, but not the one that gathers more Mg. Binding energies in other hosts, and the charge levels, are unchecked. In 15 repeats, a cell with 1.8 times the atoms changed r²SCAN's binding by 0.025 eV (3%) on average, and by up to 0.08 eV (20%) for a charged dopant in GaAs. In 5, a longer line changed it by 0.016 eV (1%) on average. In 29 random cases, two searches from different seeds, one twice as wide and neither with exchanges of atoms, gave main values within 0.05 eV in 25. For a vacancy and an interstitial in SiC they differed by 0.6 and 0.7 eV (19 and 66%). In 6 cases the energy at some charge differed by over 0.1 eV, so the other charges and the levels are less sure. On 67 bindings in 14 semiconductors, r²SCAN in VASP differed by 0.024 eV (2%) on average, and at most by 0.18 eV (43%), for Cu in InP. That leaves out five in which VASP ended in another spin state, and those in which it gave no value. In 58 tests of r²SCAN, PBEsol and RPBE on small cells, these settings gave forces within 0.5% of those at 600 eV with the default cores.", "doubts": ["A charged defect's binding here includes the electrostatic potential of a charged line, which depends on the distance to the other core, and in a real crystal on its screening.", "Some of these results are doubtful; see the notes after them."], "charge": {"at_the_core": 1, "in_the_perfect_crystal": 1}, "binding_energy_eV": {"r²SCAN": 0.55, "HSE06": 0.57, "dielectric-dependent r²SCAN hybrid": 0.57}, "agreement": "All find attraction. They span 0.02 eV, or 4% of their mean size.", "by_charge": {"+1": {"r²SCAN at the core": "4 Ga at 2.55–2.63 Å, 0.0 μB", "r²SCAN in the perfect crystal": "4 Ga at 2.63–2.64 Å, 0.0 μB", "binding_eV": {"r²SCAN": 0.55, "HSE06": 0.57}}, "0": {"r²SCAN at the core": "probably leaves carriers on the other dislocation", "r²SCAN in the perfect crystal": "leaves electrons in a band"}, "−1": {"r²SCAN at the core": "probably leaves carriers on the other dislocation", "r²SCAN in the perfect crystal": "leaves electrons in a band"}}, "charge_levels": {"about": "Transitions between the charges that count, in eV above the perfect crystal's valence edge, so with no shallow, hydrogen-like ones. HSE06 has only the charges that r²SCAN makes stable, or nearly so, in or near its gap, at the core or in the crystal. The core's are given only within the window in which the clean core stays neutral, as judged by the clean array's bands and by opening a bond to trap two carriers.", "r²SCAN": {"crystal's_gap": 0.42, "in_the_perfect_crystal": "none found", "window": [0.07, 0.37], "at_the_core": "none found", "binding_eV_with_the_Fermi_level_at_the_window's_ends": [0.55, 0.55]}, "HSE06": {"crystal's_gap": 0.78, "in_the_perfect_crystal": "none found", "window": [0.1, 0.68], "at_the_core": "none found", "binding_eV_with_the_Fermi_level_at_the_window's_ends": [0.57, 0.57]}}, "by_place": {"about": "r²SCAN's binding at each unlike place that it relaxed, with the charge +1 there and in the perfect crystal.", "columns": ["x from the core's middle (Å)", "y", "the clean site's volume (% over the crystal's)", "nearest atoms", "binding (eV)"], "rows": [[3.6, 3.0, -3.3, "4 Ga at 2.55–2.63 Å", 0.55], [-3.7, 3.0, -2.3, "4 Ga at 2.56–2.65 Å", 0.55], [-4.6, -0.8, -2.6, "4 Ga at 2.58–2.69 Å", 0.53], [0.8, -0.7, 2.6, "4 Ga at 2.55–2.94 Å", 0.45], [12.4, 9.9, 0.2, "4 Ga at 2.63–2.64 Å", -0.01, "between the dislocations"], [-2.8, -4.2, 6.9, "3 Ga at 2.56–2.59 Å", -0.04]]}, "structures_in_r²SCAN": {"about": "Of the main states. Atoms are given in Å from the guest, with z along the line, and at the core y normal to {111}. The crystal's nearest neighbours are 2.66 Å apart. A Löwdin charge depends on its basis, and suits only a comparison of the two places.", "clean_core": {"period_ang": 8.67, "in_8.67_ang_of_line": {"rings_of_3_4_5_or_7_atoms": {"5": 4, "7": 8}, "atoms_without_their_four_usual_neighbours": {"Ga bonded to 1 Ga and 3 Sb": 4}}, "shortest_and_longest_bonds_ang": {"Ga–Sb": [2.61, 2.79], "Ga–Ga": [2.49, 2.5]}, "least_and_greatest_bond_angle_deg": [91, 135]}, "at_the_core": {"ang_from_the_core's_middle": 4.7, "side": "the extra half-plane's (compressed)", "clean_site's_Voronoi_volume_percent_over_the_crystal's": -3.3, "clean_site's_neighbours": {"Ga": 4}, "electron's_potential_energy_at_the_clean_site_over_the_far_atoms'_eV": 0.39, "nearest_atoms": "4 Ga at 2.55–2.63 Å", "ang_off_its_site": 0.05, "host_atoms_that_moved_over_0.3_bonds": 0, "Lowdin_charge_e": 0.0, "moment_added_to_the_cell_muB": 0.0, "charge_correction_eV": 0.05, "atoms": ["Se 0.00 0.00 0.00", "Ga 2.43 0.78 0.01", "Ga -1.19 0.86 2.12", "Ga -1.19 0.74 -2.21", "Ga -0.58 -2.54 0.32", "Ga -2.87 -2.57 1.34", "Sb 0.58 -3.58 -1.94", "Sb -3.61 -0.09 1.99", "Sb -1.15 3.38 -2.16", "Sb 3.58 -0.19 -2.16", "Sb 3.61 -0.18 2.17", "Sb -1.12 3.47 2.14", "Sb 2.54 3.41 0.01", "Sb -0.04 -0.19 4.26", "Sb -3.66 -0.16 -2.27", "Sb -0.04 -0.19 -4.38", "Sb 0.91 -3.68 2.21", "Ga 3.19 -2.83 -2.09"]}, "in_the_perfect_crystal": {"nearest_atoms": "4 Ga at 2.63–2.64 Å", "ang_off_its_site": 0.0, "host_atoms_that_moved_over_0.3_bonds": 0, "Lowdin_charge_e": -0.01, "moment_added_to_the_cell_muB": 0.0, "charge_correction_eV": 0.05, "atoms": ["Se 0.00 0.00 0.00", "Ga 2.48 0.88 0.00", "Ga 0.00 -2.63 0.00", "Ga -1.24 0.88 -2.15", "Ga -1.24 0.88 2.16", "Sb -3.74 -0.02 2.14", "Sb -1.23 3.53 2.14", "Sb -1.23 3.53 -2.14", "Sb -3.74 -0.02 -2.14", "Sb 1.26 -3.51 2.17", "Sb -2.51 -3.51 0.00", "Sb 2.48 3.53 0.00", "Sb 3.73 -0.01 2.17", "Sb 1.26 -3.51 -2.17", "Sb 3.73 -0.01 -2.17", "Sb 0.02 -0.01 4.32", "Sb 0.02 -0.01 -4.32"]}}, "notes_on_the_results": {"doubts": ["Our DFT code warned of gap_may_close in HSE06 and the dielectric-dependent r²SCAN hybrid."]}, "run_times": ["r²SCAN relaxation of the host alone in the dipole's cell, with a search for lower electronic states, in our DFT code (576 atoms): 64 s on one H100.", "a search of a defect's sites and shapes, with the learned potential PET-MAD, 2 runs (576 atoms): 149 to 166 s each on 16 vCPUs (AMD EPYC).", "r²SCAN relaxation of the defect in the dipole's cell, with a search for lower electronic states, in our DFT code, 13 runs (576 atoms): 63 to 1,105 s each on one H100.", "relaxations with a learned potential, and not DFT, 6 runs (576 atoms): 3 to 7 s each on one shared H100.", "HSE06 single point of the defect in the dipole's cell, with a search for lower electronic states, in our DFT code (576 atoms): 168 s on one H100.", "HSE06 single point of the host alone in the dipole's cell, with a search for lower electronic states, in our DFT code (576 atoms): 132 s on one H100.", "r²SCAN relaxation of carriers that the clean core traps, in the dipole's cell, with a search for lower electronic states, in our DFT code, 2 runs (576 atoms): 65 to 146 s each on one H100.", "HSE06 single point of carriers that the clean core traps, in the dipole's cell, with a search for lower electronic states, in our DFT code (576 atoms): 147 s on one H100.", "dielectric-dependent r²SCAN hybrid single point of the defect in the dipole's cell, with a search for lower electronic states, in our DFT code (576 atoms): 177 s on one H100.", "dielectric-dependent r²SCAN hybrid single point of the host alone in the dipole's cell, with a search for lower electronic states, in our DFT code (576 atoms): 180 s on one H100.", "r²SCAN relaxation of the host alone in the perfect supercell, with a search for lower electronic states, in our DFT code (576 atoms): 57 s on one H100.", "r²SCAN relaxation of the defect in the perfect supercell, with a search for lower electronic states, in our DFT code, 3 runs (576 atoms): 63 to 152 s each on one H100.", "HSE06 single point of the defect in the perfect supercell, with a search for lower electronic states, in our DFT code (576 atoms): 163 s on one H100.", "HSE06 single point of the host alone in the perfect supercell, with a search for lower electronic states, in our DFT code (576 atoms): 136 s on one H100.", "dielectric-dependent r²SCAN hybrid single point of the defect in the perfect supercell, with a search for lower electronic states, in our DFT code (576 atoms): 188 s on one H100.", "dielectric-dependent r²SCAN hybrid single point of the host alone in the perfect supercell, with a search for lower electronic states, in our DFT code (576 atoms): 161 s on one H100."]}